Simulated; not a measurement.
{"formula": "LaAg4Sn", "space_group": "F-43m", "property": "plasma frequency and Fermi velocity", "method": {"name": "r²SCAN", "program": "The DFT code and BoltzTraP2 26.3.1", "known_error": "In our tests on 28 metals, its plasma frequencies missed the measured ones by 13% in the median and were mostly too high, most of all in the magnets Fe and FeSn, at 1.7 and 2.6 times the measured."}, "notes": ["BoltzTraP2 interpolated the bands from 72 irreducible k-points. The sums over the Fermi surface are at 300 K, without spin–orbit coupling. The plasma frequency is Drude's, unscreened. All electrons are taken to have one mean free path λ, which isn't calculated. Correlations that make electrons heavier are left out."], "structure": {"cell": {"a": 8.026}, "sites": [["La", "4a", 0, 0, 0], ["Ag", "16e", 0.6249, 0.6249, 0.6249], ["Sn", "4c", 0.25, 0.25, 0.25]], "relaxed_in": "r²SCAN", "starting_structure": "a calculated one from the Alexandria database"}, "values": {"plasma_frequency_eV": 4.17, "rms_fermi_velocity_1e5_m_per_s": 5.57, "resistivity_times_mean_free_path_1e-16_ohm_m2": 16.4}, "ground_state": {"method": "r²SCAN", "program": "dft", "energy_above_hull_meV_per_atom": 133, "magnetic_order": "none"}, "notes_on_the_results": {"notes": ["On their own k-mesh, these sums have 0.46 states per eV and atom at the Fermi level."]}, "run_times": {"this_property": ["r²SCAN single point with band energies, 2 runs (6 atoms, 7×7×7 k-mesh): 9 s (bands at 29 k-points) and 14 s (bands at 72 k-points) on 4 vCPUs (AMD EPYC).", "r²SCAN single point with band energies (6 atoms, 7×7×7 k-mesh, bands at 320 k-points): 13 s on 16 vCPUs (AMD EPYC).", "BoltzTraP2, band interpolation and Boltzmann transport, 2 runs (6 atoms, 3 bands): 7 s (29 irreducible k-points) and 7 s (72 irreducible k-points) on 4 vCPUs (AMD EPYC).", "Together these used 5.9 vCPU-minutes."]}}